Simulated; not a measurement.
{"formula": "Y3MnAl3Si2", "space_group": "P-62m", "property": "magnetic moments under pressure", "method": {"name": "r²SCAN, from cells of slightly less and more volume with the shape and atoms relaxed, at 0 K", "program": "dft", "known_error": "In our tests of r²SCAN on three strongly magnetic metals, the net moment's fall with pressure was within 12% of the measured one in two of them, but three times too small in YFe₂, and in 29 crystals whose d ln m/d ln V was 1 or more, another meta-GGA found no magnetic order in half, and typically differed by a factor of two in the rest."}, "notes": ["The remaining notes are on the crystal's structure and ground state.", "r²SCAN can give a metal moments that are too large, or that the real one lacks, and can choose the wrong order."], "structure": {"cell": {"a": 6.916, "c": 4.225}, "sites": [["Y", "3f", 0.4157, 0, 0], ["Mn", "1a", 0, 0, 0], ["Al", "3g", 0.7624, 0, 0.5], ["Si", "2d", "1/3", "2/3", 0.5]], "relaxed_in": "r²SCAN", "starting_structure": "a calculated one from the Alexandria database"}, "values": {"log_moment_slope_with_log_volume": 0.78, "hydrostatic_bulk_modulus_GPa": 89.6}, "ground_state": {"method": "r²SCAN", "program": "dft", "energy_above_hull_meV_per_atom": 0, "magnetic_order": "antiferromagnetic"}, "notes_on_the_results": {"notes": ["With 2% less and more volume (steps of 0.02 in ln V), and the shape and atoms relaxed, in the same magnetic order, the pressure changes by +1.87 and −1.72 GPa, which is a bulk modulus of 89.6 GPa. Each 1% of volume changes a by 0.37% and c by 0.26%.", "The integral of the spin density's size, which is 0.49 μB per atom, changes by −1.57% when squeezed and by +1.55% when stretched, so d ln m/d ln V is 0.78."]}, "run_times": {"this_property": ["r²SCAN relaxation in a fixed cell, 5 runs (18 atoms, 294 k-points, spin-polarised): from 17 s (1 step) to 37 s (3 steps) on 16 vCPUs (Intel Xeon), summing to 2.2 min."]}}